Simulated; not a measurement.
{"formula": "Ti2Be17", "space_group": "R-3m", "property": "plasma frequency and Fermi velocity", "method": {"name": "r²SCAN", "program": "The DFT code and BoltzTraP2 26.3.1", "known_error": "In our tests on 28 metals, its plasma frequencies missed the measured ones by 13% in the median and were mostly too high, most of all in the magnets Fe and FeSn, at 1.7 and 2.6 times the measured."}, "notes": ["BoltzTraP2 interpolated the bands from 7391 irreducible k-points. The sums over the Fermi surface are at 300 K, without spin–orbit coupling. The plasma frequency is Drude's, unscreened. All electrons are taken to have one mean free path λ, which isn't calculated. Correlations that make electrons heavier are left out."], "structure": {"cell": {"a": 7.332, "c": 10.73}, "sites": [["Ti", "6c", 0, 0, 0.3362], ["Be", "6c", 0, 0, 0.0988], ["Be", "9d", 0.5, 0, 0.5], ["Be", "18f", 0.2951, 0, 0], ["Be", "18h", 0.1645, 0.8355, 0.4889]], "relaxed_in": "r²SCAN", "starting_structure": "a calculated one from the Materials Project"}, "values": {"plasma_frequency_eV": 3.88, "rms_fermi_velocity_1e5_m_per_s": 5.16, "resistivity_times_mean_free_path_1e-16_ohm_m2": 17.7, "lowest_plasma_frequency_eV": 3.82, "highest_plasma_frequency_eV": 3.91, "resistivity_times_mean_free_path_along_best_axis_1e-16_ohm_m2": 17.3, "resistivity_times_mean_free_path_along_worst_axis_1e-16_ohm_m2": 18.5}, "ground_state": {"method": "r²SCAN", "program": "dft", "energy_above_hull_meV_per_atom": 0, "magnetic_order": "none"}, "notes_on_the_results": {"notes": ["The plasma frequency is 3.91 eV in the ab plane and 3.82 along c, with a root mean square of 3.88.", "The resistivity times λ is 17.3 × 10⁻¹⁶ Ω m² in the ab plane and 18.5 along c, with a harmonic mean of 17.7."]}, "run_times": {"this_property": ["r²SCAN single point with band energies, 15 runs (19 atoms, 7×7×7 k-mesh): from 6 s (bands at 58 k-points) to 26 s (bands at 1,848 k-points) on 16 vCPUs (AMD EPYC), summing to 3.8 min.", "BoltzTraP2, band interpolation and Boltzmann transport, 5 runs (19 atoms, 4 bands): from 4 s (58 irreducible k-points) to 52 s (2,891 irreducible k-points) on 4 vCPUs (Intel Xeon), summing to 76 s.", "BoltzTraP2, band interpolation and Boltzmann transport (19 atoms, 4 bands, 7,391 irreducible k-points): 3.1 min on 32 vCPUs (AMD EPYC).", "Together these used 2.7 vCPU-hours."]}}